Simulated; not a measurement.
{"formula": "InPSe2S2", "space_group": "C2", "property": "surface energy and band edges", "of": {"face": "(1 1 -1)", "terminations": ["Se, with In at 0.63 Å beneath it as cut", "S, with Se at 0.86 Å beneath it as cut"]}, "method": {"name": "r²SCAN+rVV10 on a slab", "program": "dft"}, "notes": ["The cut breaks 3.1 In–S (2.52 Å) bonds per nm², for the two new faces together.", "The slab's two sides differ, so its energy and stress are their means, and any pair of numbers is in the order of the terminations.", "The slab is bare and stoichiometric. A learned potential (PET-OMat) chose its cut.", "The remaining notes are on the crystal's structure and ground state.", "The gap in r²SCAN+rVV10 is typically 20 to 30% too narrow, by our tests."], "caution": "Some of these results are doubtful; see the notes after them.", "values": {"mean_surface_energy_J_per_m2": null, "ionisation_energy_eV": null, "electron_affinity_eV": null}, "structure": {"cell": {"a": 8.134, "b": 9.265, "c": 5.73, "beta": 133.88}, "sites": [["In", "2a", 0, 0, 0], ["P", "2b", 0, 0.2454, 0.5], ["Se", "4c", 0.1996, 0.3735, 0.4427], ["S", "4c", 0.2303, 0.1308, 0.9217]], "relaxed_in": "r²SCAN+rVV10", "starting_structure": "a calculated one from the Open Quantum Materials Database", "slab": {"atoms": 30, "thickness_A": 24.4, "surface_cell": {"a": 5.86, "b": 6.16, "gamma": 117.9}}}, "ground_state": {"method": "r²SCAN+rVV10", "program": "dft", "energy_above_hull_meV_per_atom": 26, "magnetic_order": "none"}, "notes_on_the_results": {"notes": ["As cut, the slab has an electric field inside, from a polar cut or from charge that passes between its sides, and it wasn't relaxed. Another termination of this face needn't have one. Such a field tilts a slab's levels, and makes its energy depend on its thickness. So its figures are unreliable, and none is given as a value."], "on_the_method": {"known_error": "None applies, since it gives no value."}}, "run_times": {"this_property": ["The learned potential PET-OMat, first guess at the structure, which DFT may not use (6 atoms): 18 s on 4 vCPUs (Intel Xeon).", "The learned potential PET-OMat, screening and relaxations of candidate slabs, 4 runs (at most 128 atoms): from 38 s (1 face) to 4.3 min (12 faces) on 16 vCPUs, summing to 6.6 min.", "r²SCAN+rVV10 relaxation in a fixed cell, 4 runs (6 k-points, cell with vacuum): from 28 s (42 atoms, 7 steps) to 32 s (30 atoms, 8 steps) on 16 vCPUs (AMD EPYC), summing to 2.0 min.", "r²SCAN+rVV10 single point, 13 runs: from 16 s (30 atoms, 12 k-points, cell with vacuum) to 3.5 min (60 atoms, 54 k-points, cell with vacuum) on 16 vCPUs (AMD EPYC), summing to 13 min.", "r²SCAN+rVV10 single point, 7 runs: from 10 s (6 atoms, 108 k-points) to 37 s (30 atoms, 6 k-points, cell with vacuum) on 4 vCPUs (AMD EPYC), summing to 2.1 min.", "r²SCAN+rVV10 single point with band energies, 2 runs (42 atoms, 12 k-points, bands at 18 k-points, cell with vacuum): 47 s each on 16 vCPUs (AMD EPYC).", "r²SCAN+rVV10 single point with band energies, 2 runs (6 atoms, bands at 1 k-point): 8 s (60 k-points) and 9 s (48 k-points) on 4 vCPUs (AMD EPYC).", "HSE06 single point with band energies (6 atoms, 60 k-points, bands at 4 k-points): 11 s on 16 vCPUs (AMD EPYC).", "HSE06 single point, 2 runs (30 atoms, 6 k-points, cell with vacuum): 61 to 79 s each on 16 vCPUs (AMD EPYC).", "Together these used 7.0 vCPU-hours.", "These runs were for 5 cuts of its faces together."]}}